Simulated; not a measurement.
{"property": "capture of carriers at a defect's level", "host": "monoclinic HfO₂", "formula": "HfO2", "space_group": "P2_1/c", "defect": "N on a site of O next to a vacancy of O", "symbol": "N_O–v_O", "level": "(0/-1)", "lies_on": "site 1 of O's 2 kinds (4 Hf at a mean 2.20 Å in the crystal) and site 1 of O's 2 kinds (4 Hf at a mean 2.20 Å in the crystal)", "method": "Every value is calculated by DFT, and not measured, in our plane-wave PAW DFT code. Each is under its method's name: the screened hybrid HSE06; DD-r²SCAN, which is r²SCAN with a share of 1/ε∞ = 0.22 of unscreened exact exchange; the middle-range hybrid HISS; or plain r²SCAN, whose gap is too narrow. The cell has 144 sites, on r²SCAN's lattice, with one mean-value k-point and smooth cutoffs centred on 510 eV (HSE06 and HISS) and 540 eV (DD-r²SCAN and r²SCAN). Each charge's start came from a search of many sites, shapes and spins in r²SCAN and HSE06, on an earlier build. HSE06 relaxed those starts. To find two states that a downhill path joins, one charge's structure is then given the other charge and relaxed. Each method relaxed both states at those spins, and followed each along the line through the minima, with closed shells kept unpolarised. Lower electronic states were searched for at both minima's structures, and not at the other points. The points take a looser SCF tolerance than the default, which moved a test's energy by under 0.2 meV. Where the carrier leaves its orbital on the defect, the difference of the two curves is extended as a straight line. Levels have Kumagai and Oba's correction (Phys. Rev. B 89, 195205), and count from that method's own band edges. The ions beyond the cell are added, as a second vibration that a point charge displaces, to the relaxation energies, Huang–Rhys factors, light, barriers and cross-sections. Cross-sections follow Alkauskas, Yan and Van de Walle (Phys. Rev. B 90, 075202), on each method's anharmonic curves. All take HSE06's electron–phonon coupling with the bands within 26 meV of the edge, uncorrected for the cell's charge, and a point charge's Sommerfeld factor at HSE06's harmonic mean mass. That analysis is by our own code. There is no spin–orbit coupling, dispersion term, vibrational entropy or narrowing of the gap by vibrations.", "lab_check": {"result": "This kind missed most of the marks that were set before it was compared with measurements. Only its levels passed. The figures are HSE06's, mostly for Si, Ge and GaN, and no gate oxide or silicon nitride was checked.", "levels": "Passed in HSE06 and DD-r²SCAN, and missed in the other two. 55 of 57 were found, and missed by 0.13 eV on average (10% of the gap), and by up to 0.67. DD-r²SCAN's missed by 0.13, HISS's by 0.18 and r²SCAN's by 0.28. Differences within a host missed by 0.14 eV, which is 90% of their mean size, though those over 0.2 eV had the right sign in 93% of pairs. The only three in oxides (Ga₂O₃ and ZnO) were all about 0.4 eV too shallow (34 to 71% of their depth). HSE06's gaps of GaN and AlN are 8% too narrow, and the other hybrids' 5 to 16% too wide. Oxides' gaps may be further off.", "relaxation_energies": "Missed. 20 were too large by 0.17 eV on average (53% of the measured mean), as an offset and not a factor, and the other hybrids' were larger still. In GaN about 0.07 eV of that comes from how the measured ones are defined. Changes within a host were good to 28%, and those over 0.1 eV had the right sign in 96% of pairs. Ten phonon energies were 37% too low, largely as they leave out the ions beyond the cell.", "light": "Missed. All 16 energies were too low, by 0.45 eV on average (17%; DD-r²SCAN's missed by 12% and HISS's by 11%) and by up to 1.3 in ZnO, though changes over 0.2 eV within a host all had the right sign. Ten widths in GaN were within 11% on average, but their order was unreliable.", "cross_sections": "Missed badly. 30 of 44 got a value. The 16 that release under three times their relaxation energy were off by a median factor of 10, and by up to 10⁵. The other 14 were off by a median factor of about 6,000, and by up to 10¹⁰ or more, nearly all too low, as were all 7 at attractive centres.", "barriers": "Missed. The cross-sections' own had a value for only 11, which missed by 0.02 eV on average, or as much as their size. Of the 16 classical barriers on the curves, 8 were under 0.1 eV, and the rest were 0.12 to 2.3 eV. So a high barrier or a small cross-section here doesn't show that the real capture is slow."}, "known_error": "A random sample, of 69 levels of 25 defects, was repeated in HSE06 in a cell about twice as large, at one k-point. In gaps over 2 eV the levels moved by 0.3% of the gap on average, the relaxation energies by 1.5% of their mean and the barriers by 5% of theirs. In narrower gaps those were 1.3%, 7% and 27%, the last mostly in a few cases. Cross-sections typically moved under twofold, but at worst by over 10⁵ (in Ge). By the later, fuller set of those repeats, about one in nine distances between the minima, and one in seven Huang–Rhys factors, moved by 10% or more. Searching 26 crossings in all coordinates changed their barriers by about 20% of their mean, and lowered 5 by over 0.1 eV. In a small cell, VASP's HSE06 repeated 172 sums of the two relaxation energies to 0.3% of their mean in the wider gaps, and to 0.5% in the narrower. In one more it ended in another electronic state, and was 55% higher. A barrier that rests on an extended curve is rough. Searching 61 defects again, with three times the random moves, found a lower state at 7 of their 183 stable charges (4%).", "definitions": "Q is the mass-weighted distance along the straight line from the higher charge's minimum (x = 0) to the lower's (x = 1). A charge's relaxation energy is its energy at the other's structure above its own minimum. Its phonon energy is from the cell's curvature along Q about that minimum, and its Huang–Rhys factor counts the phonons in its relaxation. A barrier on the curves is the least classical energy at which the two states meet, with the carrier at its band's edge. Tunnelling or a crossing off the line can make a real activation energy far lower, and a repulsive centre's field adds to it. Marcus's is (released − λ)²/4λ, for the mean relaxation energy λ, where the two are within twofold. A capture is inverted if it releases more than the final charge's relaxation energy. Light's energies are vertical ones, between the level and that band's edge. They're given where they lie in the gap and both charges keep the carrier on the defect, and don't show that it glows. A width is at half height, for a Gaussian. It takes one vibration along the line for all those in the cell, and so is narrower than they would give wherever soft and stiff ones both take part. A cross-section is for direct capture by many phonons alone, into one final structure, and is the coefficient over √(3kT/m), with the density-of-states mass. It leaves out capture through excited or hydrogen-like states, other vibrations, Auger capture and light, so a real one can be far larger. The carrier is taken to be in its band, though many oxides trap holes by themselves. A host's atom between the sites, with an empty site beside it, has sometimes just swung aside by about 1 Å, with its bonds whole. A small v is a vacancy.", "notes_with_values_in_HSE06_unless_they_name_another_method": ["In this host HSE06 traps a hole with no defect, about 0.11 eV from its band's edge. So a defect binds one only by as much as its level is deeper than that.", "Some of these results are doubtful; see the notes after them."], "band_gap_eV": {"HSE06": 5.72, "DD-r²SCAN": 6.58, "HISS": 6.58, "r²SCAN": 4.59}, "level_above_valence_band_eV": {"HSE06": 3.98, "DD-r²SCAN": 4.5, "HISS": 4.64, "r²SCAN": 3.24}, "distance_between_the_minima_u½Å": {"HSE06": 2.82, "DD-r²SCAN": 2.8, "HISS": 2.83, "r²SCAN": 2.74}, "longest_move_of_an_atom_Å": {"HSE06": 0.1, "DD-r²SCAN": 0.1, "HISS": 0.1, "r²SCAN": 0.09}, "part_of_each_relaxation_energy_from_ions_beyond_the_cell_eV": 0.28, "states": [{"charge": 0, "net_spin_μB": 1, "structure_in_HSE06": "One N lies on a 4-fold site of O, with 4 Hf at 2.08 to 2.25 Å and 2 O at 2.57 to 2.69 Å. A 4-fold site of O is empty, 2.43 Å from the N.", "relaxation_energy_eV": {"HSE06": 0.97, "DD-r²SCAN": 0.99, "HISS": 1.03, "r²SCAN": 0.91}, "phonon_energy_meV": {"HSE06": 27, "DD-r²SCAN": 27, "HISS": 28, "r²SCAN": 26}, "Huang_Rhys_factor": {"HSE06": 29.0, "DD-r²SCAN": 29.0, "HISS": 30.0, "r²SCAN": 27.0}}, {"charge": -1, "net_spin_μB": 0, "structure_in_HSE06": "One N lies on a 4-fold site of O, with 4 Hf at 2.08 to 2.19 Å and 2 O at 2.56 to 2.68 Å. A 4-fold site of O is empty, 2.51 Å from the N.", "relaxation_energy_eV": {"HSE06": 0.95, "DD-r²SCAN": 0.97, "HISS": 1.01, "r²SCAN": 0.89}, "phonon_energy_meV": {"HSE06": 27, "DD-r²SCAN": 28, "HISS": 28, "r²SCAN": 27}, "Huang_Rhys_factor": {"HSE06": 28.0, "DD-r²SCAN": 28.0, "HISS": 29.0, "r²SCAN": 26.0}}], "electron_capture": {"reaction": "N_O–v_O(0) + e⁻ → N_O–v_O(-1)", "centre": "neutral", "energy_released_eV": {"HSE06": 1.74, "DD-r²SCAN": 2.08, "HISS": 1.94, "r²SCAN": 1.35}, "barrier_on_the_curves_eV": {"r²SCAN": 0.07}, "Marcus's_barrier_eV": {"HSE06": 0.16, "DD-r²SCAN": 0.31, "HISS": 0.21, "r²SCAN": 0.06}, "emitted_light_eV": {"HSE06": 0.79, "DD-r²SCAN": 1.11, "HISS": 0.93, "r²SCAN": 0.46}, "its_width_at_0_K_eV": {"HSE06": 0.47, "DD-r²SCAN": 0.48, "HISS": 0.49}, "absorbed_light_that_frees_the_carrier_eV": {"HSE06": 2.71, "DD-r²SCAN": 3.07, "HISS": 2.97, "r²SCAN": 2.25}, "direct_multiphonon_cross_section_at_300_K_cm²": {"HSE06": 1.3e-16, "DD-r²SCAN": 3.4e-18, "HISS": 3.8e-17, "r²SCAN": 1.8e-15}, "its_range_among_the_hybrids_in_decades": 1.6, "in_HSE06": {"coupling_eV_per_u½Å": 0.019, "coupling_taken_at": "N_O–v_O(-1)", "Sommerfeld_factor_at_300_K": 1.0, "coefficient_at_300_K_cm³_per_s": 1.2e-09, "cross_section_cm²": {"150 K": 6.5e-17, "450 K": 2.5e-16}, "its_activation_energy_near_300_K_eV": 0.04}}, "hole_capture": {"reaction": "N_O–v_O(-1) + h⁺ → N_O–v_O(0)", "centre": "attractive", "energy_released_eV": {"HSE06": 3.98, "DD-r²SCAN": 4.5, "HISS": 4.64, "r²SCAN": 3.24}, "barrier_on_the_curves_eV": {"HSE06": "over 2.5", "DD-r²SCAN": "over 2.5", "HISS": "over 2.5"}, "Marcus's_barrier_eV": {"HSE06": 2.37, "DD-r²SCAN": "over 2.5", "HISS": "over 2.5", "r²SCAN": 1.53}, "emitted_light_eV": {"HSE06": 3.01, "DD-r²SCAN": 3.51, "HISS": 3.6, "r²SCAN": 2.33}, "its_width_at_0_K_eV": {"HSE06": 0.48, "DD-r²SCAN": 0.49, "HISS": 0.5, "r²SCAN": 0.47}, "absorbed_light_that_frees_the_carrier_eV": {"HSE06": 4.93, "DD-r²SCAN": 5.47, "HISS": 5.65, "r²SCAN": 4.13}, "doubts_on_the_cross_section": "In HSE06 the capture releases over three times its relaxation energy, where one vibration gives far too little, and other routes usually take over. An attractive centre often captures much faster through its hydrogen-like states.", "direct_multiphonon_cross_section_at_300_K_cm²": {"HSE06": "under 1e-24", "DD-r²SCAN": "under 1e-24", "HISS": "under 1e-24", "r²SCAN": "under 1e-24"}, "in_HSE06": {"coupling_eV_per_u½Å": 0.0041, "coupling_taken_at": "N_O–v_O(0)", "Sommerfeld_factor_at_300_K": 15.0}}, "agreement_between_methods": {"the_level_lies": {"in the gap's upper half": "HSE06, DD-r²SCAN, HISS and r²SCAN"}, "the_lower_barrier_on_the_curves_is": {"the electron's": "HSE06, DD-r²SCAN, HISS and r²SCAN"}, "the_electron's_capture_is": {"inverted": "HSE06, DD-r²SCAN, HISS and r²SCAN"}, "the_hole's_capture_is": {"inverted": "HSE06, DD-r²SCAN, HISS and r²SCAN"}, "range_of_λ_among_the_hybrids_as_percent_of_its_mean": 6}, "atoms_in_HSE06": {"orbital_that_takes_the_carrier": "By Löwdin's projections at x = 0.5 and one k-point, which can make like atoms differ, it has 24% on Hf4 (mostly d), 21% on Hf2 (mostly d), 16% on Hf1 (mostly d) and 15% on Hf6 (mostly d), and 2% on the half of the atoms that is furthest from the defect.", "bonds_and_near_distances_that_change_most_Å_from_0_to_-1": ["Hf1–Hf2 3.630 → 3.466", "Hf2–Hf6 4.164 → 4.009", "Hf1–Hf6 3.591 → 3.441", "Hf2–Hf4 3.53 → 3.39", "Hf2–O8 2.105 → 2.177", "Hf4–O9 2.014 → 2.085", "Hf6–O10 1.988 → 2.052", "Hf5–N1 2.252 → 2.190", "Hf7–O1 2.112 → 2.054", "O7–Hf1 2.209 → 2.265"], "shortest_distances_between_a_vacancy's_neighbours_Å": ["Hf–Hf 3.52 → 3.38 (3.41 in the perfect crystal)", "Hf–Hf 3.53 → 3.39 (3.44 in the perfect crystal)", "Hf–Hf 3.58 → 3.44 (3.46 in the perfect crystal)", "Hf–Hf 3.59 → 3.44 (3.44 in the perfect crystal)", "Hf–Hf 3.63 → 3.47 (3.56 in the perfect crystal)", "Hf–Hf 4.16 → 4.01 (4.02 in the perfect crystal)"], "columns": "atom | place at x = 0, in Å from the defect's middle | move to x = 1, in Å | moments at x = 0 and 1, in μB | Bader charges likewise", "nearest_atoms": ["N1 | 0.23 -1.19 0.08 | 0.01 -0.08 0.02 | 0.04 0.00 | -1.85 -1.83", "Hf1 | 0.95 0.07 1.57 | -0.05 0.05 -0.07 | 0.12 0.00 | 2.65 2.54", "Hf2 | -0.87 -0.35 -1.54 | 0.04 0.05 0.07 | 0.20 0.00 | 2.58 2.49", "Hf3 | -1.28 -2.39 1.07 | 0.00 -0.01 0.01 | 0.01 0.00 | 2.73 2.72", "Hf4 | 1.39 2.33 -1.09 | -0.06 -0.04 0.03 | 0.23 0.00 | 2.41 2.06", "Hf5 | 1.32 -2.81 -1.04 | -0.01 0.00 0.01 | 0.01 0.00 | 2.75 2.74", "Hf6 | -1.35 2.79 1.15 | 0.05 -0.06 -0.04 | 0.16 0.00 | 2.65 2.59", "O1 | 2.01 1.64 0.79 | 0.07 0.00 0.03 | 0.04 0.00 | -1.40 -1.39", "O2 | -0.63 1.26 2.43 | -0.02 -0.01 0.05 | 0.02 0.00 | -1.44 -1.43", "O3 | -2.11 -1.79 -0.80 | 0.00 0.02 0.02 | 0.00 0.00 | -1.35 -1.36", "O4 | 0.21 1.27 -2.63 | 0.01 0.00 -0.03 | 0.03 0.00 | -1.44 -1.43", "O5 | 0.25 3.80 0.14 | 0.01 0.04 -0.01 | 0.02 0.00 | -1.43 -1.42", "O6 | 0.71 -1.42 -2.55 | 0.01 0.02 0.02 | 0.00 0.00 | -1.41 -1.41", "O7 | -0.17 -1.40 2.78 | -0.01 0.00 0.00 | 0.00 0.00 | -1.41 -1.41", "O8 | -1.63 -0.98 -3.40 | 0.02 0.03 0.01 | 0.01 0.00 | -1.35 -1.36", "O9 | 3.08 3.39 -0.79 | -0.01 0.01 0.02 | 0.01 0.00 | -1.35 -1.36", "O10 | -2.50 4.25 1.85 | 0.02 0.00 -0.02 | 0.01 0.00 | -1.35 -1.36", "Hf7 | 3.79 2.73 1.11 | 0.00 0.01 -0.01 | 0.01 0.00 | 2.77 2.77"]}, "curves_in_HSE06": {"columns": "x | Q in u½Å | the cell's energy in eV above its own minimum, of N_O–v_O(0) | of N_O–v_O(-1). Brackets mark a point that the curve leaves out, as one charge's electrons are changing their state there or before it, and a dash one that wasn't obtained.", "points": ["-2.00 | -5.65 | 2.567 | –", "-1.46 | -4.11 | 1.393 | (3.465)", "-0.95 | -2.67 | 0.596 | 2.364", "-0.45 | -1.28 | 0.138 | 1.375", "0.00 | 0.00 | 0.000 | 0.669", "0.25 | 0.70 | 0.042 | 0.381", "0.50 | 1.41 | 0.170 | 0.171", "0.75 | 2.11 | 0.383 | 0.043", "1.00 | 2.82 | 0.684 | 0.000", "1.45 | 4.09 | 1.448 | 0.145", "1.91 | 5.39 | 2.537 | 0.606", "2.38 | 6.71 | 3.943 | 1.406", "2.86 | 8.07 | 5.729 | 2.606"]}, "host_crystal": {"primitive_cell_Å": ["5.1136 0.0000 -0.0068", "0.0000 5.1816 0.0000", "-0.8647 0.0000 5.2237"], "supercell_matrix": [[-1, 2, -1], [1, 2, 1], [2, -1, -1]], "nearest_image_Å": 12.4, "means_over_directions_in_r²SCAN": {"optical_permittivity": 4.55, "static_permittivity": 17.6, "mean_longitudinal_optical_phonon_meV": 83}, "masses_of_one_band_and_valley_in_HSE06": {"electron": {"density_of_states": 1.6, "harmonic_mean": 1.3}, "hole": {"density_of_states": 3.1, "harmonic_mean": 2.7}}}, "notes_on_the_results": {"notes_with_values_in_HSE06_unless_they_name_another_method": ["This N_O–v_O(0) lies 0.46 eV above the lowest that was found at that charge, which lies on site 1 of O's 2 kinds (4 Hf at a mean 2.20 Å in the crystal) and site 2 of O's 2 kinds (3 Hf at a mean 2.08 Å in the crystal). The level between the two charges' lowest states, which needs a change of site, is at 4.44 eV from the valence band's edge."]}, "run_times": ["HSE06 relaxation and search for lower electronic states in our DFT code, 4 runs (143 atoms): 32 to 34 s each on one H100.", "HSE06 in our DFT code: both charges' relaxations, the points of both curves, and the searches for lower electronic states (143 atoms): 247 s on one H100.", "HSE06 relaxation of the perfect supercell, and band edges in the primitive cell, in our DFT code (144 atoms): 19 s on one H200.", "HSE06 electron–phonon couplings with the band edges in our DFT code (143 atoms): 165 s on one H100.", "DD-r²SCAN in our DFT code: both charges' relaxations, the points of both curves, and the searches for lower electronic states (143 atoms): 322 s on one H100.", "DD-r²SCAN relaxation of the perfect supercell, and band edges in the primitive cell, in our DFT code (144 atoms): 17 s on one H200.", "HISS in our DFT code: both charges' relaxations, the points of both curves, and the searches for lower electronic states (143 atoms): 276 s on one H100.", "HISS relaxation of the perfect supercell, and band edges in the primitive cell, in our DFT code (144 atoms): 49 s on one H200.", "r²SCAN in our DFT code: both charges' relaxations, the points of both curves, and the searches for lower electronic states (143 atoms): 1,438 s on 32 vCPUs (Intel Xeon 6975P-C).", "r²SCAN relaxation of the perfect supercell, and band edges in the primitive cell, in our DFT code (144 atoms): 20 s on 32 vCPUs (AMD EPYC)."]}